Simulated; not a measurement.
{"formula": "FeNb2S6", "space_group": "C2/m", "property": "magnetic ground state among collinear orders", "method": {"name": "r²SCAN+rVV10", "program": "dft", "known_error": "On metals of V to Ni other than oxides and halides in our tests, it told rightly whether a magnet has a net moment or is an antiferromagnet in 82 of 96, made strong magnets' net moments 14% too large on average, and gave moments to 13 of 22 that have no magnetic order. Its competing phases and elements may have used any of our builds. Put on one zero, their energies agreed within 0.13 meV per atom in nine of ten, but about one magnetic run in fifty ended in another state."}, "notes": ["The moments are spins alone, and a site's is that within a sphere whose radius is about 0.4 of its atom's shortest bond.", "Plain r²SCAN's moments in the antiferromagnetic metals that we tested were about right where the measured ones are large, but 1 to 2 μB too high where those are about 2 μB or less. Plain r²SCAN also gives moments, small or large, to many metals that have no magnetic order.", "Without a U, r²SCAN+rVV10 can turn an insulating sulfide or selenide with moments into a metal, as r²SCAN did GaV₄S₈ in our tests, though most such metals had no gap in HSE06 either."], "caution": "Some of these results are doubtful; see the notes after them.", "values": {"magnetic_order": "antiferromagnetic", "kind_of_order_is_decided_in_this_method": false, "net_moment_μB_per_formula_unit": 0.0, "site_moments_μB": {"Fe": [2.44, -2.44]}, "list_of_orders": [{"order": "the ground state's order (spins opposed in none of the Fe–Fe pairs at 3.30 Å, all at 6.25 Å and all at 8.96 Å)", "energy_meV_per_magnetic_atom": -2.0}, {"order": "spins opposed in none of the Fe–Fe pairs at 3.30 Å, all at 6.25 Å and none at 8.96 Å", "energy_meV_per_magnetic_atom": -0.8}, {"order": "spins opposed in none of the Fe–Fe pairs at 3.30 Å, half at 6.25 Å and half at 8.96 Å", "energy_meV_per_magnetic_atom": -0.7}, {"order": "spins opposed in none of the Fe–Fe pairs at 3.30 Å, all at 6.25 Å and half at 8.96 Å", "energy_meV_per_magnetic_atom": -0.2}, {"order": "parallel spins", "energy_meV_per_magnetic_atom": 0}, {"order": "spins opposed in all of the Fe–Fe pairs at 3.30 Å, half at 6.25 Å and half at 8.96 Å", "energy_meV_per_magnetic_atom": 57}]}, "structure": {"cell": {"a": 12.053, "b": 3.296, "c": 9.877, "beta": 118.19}, "sites": [["Fe", "2a", 0, 0, 0], ["Nb", "4i", 0.3235, 0, 0.7135], ["S", "4i", 0.004, 0, 0.23], ["S", "4i", 0.2107, 0, 0.121], ["S", "4i", 0.3366, 0, 0.458]], "relaxed_in": "r²SCAN+rVV10", "starting_structure": "a calculated one from the Alexandria database"}, "ground_state": {"method": "r²SCAN+rVV10", "program": "dft", "energy_above_hull_meV_per_atom": 75}, "notes_on_the_results": {"notes": ["By their coarse meshes of k-points, the list's energies can be several meV off.", "The magnetic order is undecided, since the lowest states are too close to rank with confidence. One of them has a net moment of 2.4 μB per formula unit, and the values are for another. Spins are parallel out to 3.30 Å, and opposed in all of the Fe–Fe pairs at 6.25 Å and in none at 6.59 Å. The spins form alternating (100) layers, 5.3 Å apart.", "This is the lowest state found from 14 collinear starts. The list's distances and energies, per Fe, are from rougher runs with fewer k-points, on the structure relaxed from parallel spins. With the two compared states relaxed and with the full k-points, this state lies 1.1 meV per Fe below parallel spins. The list leaves out further states, from +0.9 up."]}}